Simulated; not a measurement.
{"formula": "CuC10N2H8Br4", "space_group": "P-1", "property": "Bader charges", "method": {"name": "r²SCAN+rVV10, with Bader's analysis of the density", "program": "our DFT code", "known_error": "In our tests on over 100 crystals, our DFT code's and VASP's mean charges of an element differed by 0.01 e in the median, and by about 0.3 e at most, in perchlorates, where our DFT code's match a calculation with all the electrons."}, "notes": ["Sites are numbered by element in the order of the structure's list, and are given only where an element's atoms differ by 0.05 e or more.", "A Bader charge is not an oxidation state: in a salt it's usually smaller, and in an alloy it also counts how the atoms share the space.", "Our own script averages the atoms' charges, and gives any maximum of the density on a bond between two like atoms of a non-metal or metalloid to those atoms.", "The remaining notes are on the crystal's structure and ground state.", "r²SCAN binds monovalent Cu in halides too weakly against divalent Cu and the metal, by 0.3 to 0.5 eV for each Cu atom in our tests against measurement. So it makes the real CuCl, CuBr and CuI unstable, and halides with less Cu too stable.", "Without a U, the gap in r²SCAN+rVV10 of a compound with moments on an open d shell can be several times too narrow.", "r²SCAN+rVV10 can choose the wrong magnetic order, or give one to a crystal that really has none."], "caution": "The crystal's structure or ground state is in some doubt; see the notes after the results.", "values": {"mean_charges_e": {"N": -1.32, "H": 0.1, "Cu": 0.94, "C": 0.21, "Br": -0.3}, "charges_of_unlike_sites_e": {"C1": 0.04, "C2": 0.51, "C3": -0.01, "C4": 0.51, "C5": 0.0, "Br1": -0.57, "Br2": -0.03}, "mean_basin_volumes_Å3": {"N": 11.9, "H": 6.4, "Cu": 12.2, "C": 10.6, "Br": 36.2}}, "structure": {"cell": {"a": 6.03, "b": 7.276, "c": 8.58, "alpha": 100.53, "beta": 95.25, "gamma": 111.99}, "sites": [["N", "2i", 0.1028, 0.154, 0.8364], ["H", "2i", 0.1539, 0.7997, 0.5107], ["H", "2i", 0.2706, 0.4373, 0.5001], ["H", "2i", 0.4089, 0.5124, 0.2644], ["H", "2i", 0.4645, 0.2925, 0.9438], ["Cu", "1a", 0, 0, 0], ["C", "2i", 0.0131, 0.7734, 0.4115], ["C", "2i", 0.0647, 0.8704, 0.2867], ["C", "2i", 0.226, 0.358, 0.5957], ["C", "2i", 0.3341, 0.28, 0.8423], ["C", "2i", 0.4023, 0.3858, 0.7243], ["Br", "2i", 0.0773, 0.7191, 0.8464], ["Br", "2i", 0.3849, 0.0467, 0.2778]], "relaxed_in": "r²SCAN+rVV10", "starting_structure": "a measured one from the Crystallography Open Database"}, "ground_state": {"method": "r²SCAN+rVV10", "program": "our DFT code", "energy_above_hull_meV_per_atom": 298, "magnetic_order": "ferromagnetic", "kind_of_order_is_decided_in_this_method": false}, "notes_on_the_results": {"notes": ["The remaining notes are on the crystal's structure and ground state.", "The magnetic order is undecided, since the lowest states are too close to rank with confidence."]}, "run_times": {"this_property": ["Our DFT code, r²SCAN+rVV10 single point with Bader charges (25 atoms, 120 k-points, spin-polarised): 29 s on 16 vCPUs (AMD EPYC)."]}}